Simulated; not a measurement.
{"formula": "WPd12Ga3", "space_group": "P4/mmm", "property": "orbital make-up of the electronic states", "method": {"name": "r²SCAN, with Löwdin's projections of the states", "program": "our DFT code", "known_error": "In our tests on 61 crystals, our DFT code and VASP agreed within 0.05 eV on a centre and 1 point on a share nine times in ten, but another choice of orbitals often changes a share by 10 to 60% of itself, and typically moves a centre by 0.1 eV, or by 0.3 for an early metal's d and 0.7 for a metal's p."}, "notes": ["Our DFT code projects the states on free atoms' orbitals, made orthogonal by Löwdin's method, and our own script averages over energy, so counts and shares are approximate.", "A shell's centre is the mean energy of the middle 80% of its filled states, over all its element's atoms, and its marks are the means around their 10% and 90% points. Its count includes its share of the bonds, so a formally empty shell has one too.", "Energies are from the Fermi level, and states are counted down to −12 eV, or −17 for W 5d, Ga 4s and Ga 4p. A shell may have gaps between its marks, so its centre is a mean and needn't be a level. Weight in a distant band can pull a mark far out, and the centre too.", "Densities of states are of both spins, and are converged to about 5%, except beside narrow peaks and in dips. Those at the Fermi level are averaged over about 0.1 eV, so beside a steep edge they take in its tail.", "The rest of the states lies in shells that aren't named, such as most elements' outer s, or in no orbital, as between the atoms. Most metals' empty p shells aren't projected on, so their neighbours' counts and shares take in part of that weight.", "These states are calculated without spin–orbit coupling, which would split W 5d."], "structure": {"cell": {"a": 3.885, "c": 15.628}, "sites": [["W", "1a", 0, 0, 0], ["Pd", "1c", 0.5, 0.5, 0], ["Pd", "1d", 0.5, 0.5, 0.5], ["Pd", "2h", 0.5, 0.5, 0.2474], ["Pd", "4i", 0, 0.5, 0.121], ["Pd", "4i", 0, 0.5, 0.3751], ["Ga", "1b", 0, 0, 0.5], ["Ga", "2g", 0, 0, 0.2604]], "relaxed_in": "r²SCAN", "starting_structure": "a calculated one from the Alexandria database"}, "values": {"filled_shells": {"W 5d": {"electrons_per_atom": 4.6, "centre_eV": -3.67, "lower_mark_eV": -5.8, "upper_mark_eV": -0.8}, "Pd 4d": {"electrons_per_atom": 9.3, "centre_eV": -2.99, "lower_mark_eV": -5.2, "upper_mark_eV": -1.0}, "Ga 4s": {"electrons_per_atom": 1.2, "centre_eV": -6.41, "lower_mark_eV": -8.4, "upper_mark_eV": -0.8}, "Ga 4p": {"electrons_per_atom": 2.0, "centre_eV": -3.79, "lower_mark_eV": -5.9, "upper_mark_eV": -1.1}}, "states_at_the_fermi_level_per_eV_per_atom": 0.48, "mean_states_per_eV_per_atom_in_ranges_from_the_fermi_level": {"−1.5 to 0 eV": 1.02, "−0.3 to 0 eV": 0.65, "0 to 0.3 eV": 0.33, "0 to 1.5 eV": 0.47}, "shares_at_the_fermi_level_percent": {"Pd 4d": 68, "W 5d": 11, "Ga 4p": 6, "Ga 4s": 5, "the rest": 10}, "states_at_the_fermi_level_per_eV_per_atom_of_its_element": {"W 5d": 0.86, "Pd 4d": 0.44, "Ga 4s": 0.13, "Ga 4p": 0.16}}, "ground_state": {"method": "r²SCAN", "program": "our DFT code", "energy_above_hull_meV_per_atom": 40, "magnetic_order": "none"}, "notes_on_the_results": {"notes": ["Within 1.5 eV of the Fermi level the density of states, per eV and atom and averaged over about 0.1 eV, is highest (1.50) at the lower end of that range. Within 1.5 eV of the Fermi level it is lowest (0.29) at +0.20 eV."]}, "run_times": {"this_property": ["Our DFT code, r²SCAN single point with density of states (16 atoms, 243 k-points, 1,445-point k-mesh for the density of states): 69 s on 16 vCPUs (Intel Xeon)."]}}